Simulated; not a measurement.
{"formula": "VCoGa", "space_group": "P-62m", "property": "Bader charges", "method": {"name": "r²SCAN, with Bader's analysis of the density", "program": "our DFT code", "known_error": "In our tests on over 100 crystals, our DFT code's and VASP's mean charges of an element differed by 0.01 e in the median, and by about 0.3 e at most, in perchlorates, where our DFT code's match a calculation with all the electrons."}, "notes": ["Sites are numbered by element in the order of the structure's list, and are given only where an element's atoms differ by 0.05 e or more.", "A Bader charge is not an oxidation state: in a salt it's usually smaller, and in an alloy it also counts how the atoms share the space.", "Our own script averages the atoms' charges, and gives any maximum of the density on a bond between two like atoms of a non-metal or metalloid to those atoms.", "Electrons between the atoms, as in an electride, count as an atom's unless the density has a maximum there.", "The remaining notes are on the crystal's structure and ground state.", "r²SCAN puts the magnetic metals Cr, Fe and Co too low in energy beside many of their compounds, so one that has been made can seem unstable, most of all where that element is among its competing phases."], "caution": "The crystal's structure or ground state is in some doubt; see the notes after the results.", "values": {"mean_charges_e": {"V": 0.94, "Co": -0.73, "Ga": -0.21}, "charges_of_unlike_sites_e": {"Co1": -0.62, "Co2": -0.79}, "mean_basin_volumes_Å3": {"V": 10.2, "Co": 13.3, "Ga": 13.4}}, "structure": {"cell": {"a": 6.927, "c": 2.665}, "sites": [["V", "3f", 0.3654, 0, 0], ["Co", "1a", 0, 0, 0], ["Co", "2d", "1/3", "2/3", 0.5], ["Ga", "3g", 0.7013, 0, 0.5]], "relaxed_in": "r²SCAN", "starting_structure": "a calculated one from the Alexandria database"}, "ground_state": {"method": "r²SCAN", "program": "our DFT code", "energy_above_hull_meV_per_atom": 94, "magnetic_order": "antiferromagnetic"}, "notes_on_the_results": {"notes": ["The remaining notes are on the crystal's structure and ground state.", "DFT often gives a metal weak moments that the real one lacks, so this one's may not be real."]}, "run_times": {"this_property": ["Our DFT code, r²SCAN single point with Bader charges (18 atoms, 490 k-points, spin-polarised): 62 s on 16 vCPUs (AMD EPYC)."]}}